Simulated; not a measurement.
{"series": "on bare monoclinic ZrO₂(-111): MMe₃ dissociates at its bond to Me", "what_changes": "the central atom M", "about": "These values are gathered from the members' own records, and the series may have further members that aren't given here. A pair of members is compared in the methods that have both. The methods disagree on it if two put it in opposite orders, each by more than any stated margin, and it's otherwise too close to tell if one is within that margin. Signs are counted likewise. A percentage is null where the mean size is within the margin. Agreement between methods doesn't show that they're right.", "quantities": [{"quantity": "the barrier from the lowest earlier minimum on the surface to the saddle, in eV", "methods_and_checks": ["Plane-wave PAW DFT on slabs in VASP 6.6.1, with no zero-point terms. A learned potential proposed the structures, r²SCAN+rVV10 converged them, and any other method is a single point on those. This sort of step missed our check against measurements. Against 2 measured activation energies of water's and methanol's sticking on Si(001), with zero-point terms added, r²SCAN+rVV10 was off by 0.45 eV on average (123% of their mean size), and too low in each. On the same structures the error was 0.27 eV (74%) in HSE06-D3(BJ), 0.33 eV (92%) in rev-vdW-DF2, 0.15 eV (40%) in RPBE. An apparent activation energy of sticking is only a rough measure of the saddle's energy from the gas. No precursor was checked. These checks, and any counts of repeated searches, are from calculations in our DFT code, another code. On our DFT code's structures for 81 cases, VASP's barriers and energies differed from that code's by a mean 0.016 eV in r²SCAN+rVV10 (1.4% of their mean size), by 0.009 eV or less in HSE06-D3(BJ) and RPBE (under 1%), and by 0.031 eV in rev-vdW-DF2 (3%). In the 38 quickest of 64 cases that were repeated whole, r²SCAN+rVV10's values differed by a median 0.013 eV (1%). But three of those searches ended with another path or site, and had values up to fourfold, or 1.5 eV, apart. RPBE has no dispersion term, so can put a state that dispersion binds, as it does a large adsorbed molecule, far too high. The methods' agreement is therefore also counted without it."], "members": [{"member": "Ga", "note": "Its own record lists a doubt. Its saddle is very loose, or another motion's.", "r²SCAN+rVV10": 0.57, "HSE06-D3(BJ)": 0.52, "rev-vdW-DF2": 0.45, "RPBE": 0.09}, {"member": "In", "note": "Its own record lists a doubt. Its saddle is very loose, or another motion's.", "r²SCAN+rVV10": 0.36, "HSE06-D3(BJ)": 0.31, "rev-vdW-DF2": 0.29, "RPBE": 0.2}], "agreement": {"margin": 0.03, "all methods but RPBE": {"on_each_member's_sign": {"agree": 2, "disagree": 0}, "on_each_pair's_order": {"agree": 1, "disagree": 0}}, "all methods": {"on_each_member's_sign": {"agree": 2, "disagree": 0}, "on_each_pair's_order": {"agree": 0, "disagree": 1}}, "HSE06-D3(BJ) against r²SCAN+rVV10": {"on_each_member's_sign": {"agree": 2, "disagree": 0}, "on_each_pair's_order": {"agree": 1, "disagree": 0}, "mean_difference": -0.05, "mean_absolute_difference_as_percent_of_the_mean_size": 10.8, "mean_absolute_difference_in_changes_between_members_as_percent_of_their_mean_size": 0.0}, "rev-vdW-DF2 against r²SCAN+rVV10": {"on_each_member's_sign": {"agree": 2, "disagree": 0}, "on_each_pair's_order": {"agree": 1, "disagree": 0}, "mean_difference": -0.095, "mean_absolute_difference_as_percent_of_the_mean_size": 20.4, "mean_absolute_difference_in_changes_between_members_as_percent_of_their_mean_size": 23.8}, "RPBE against r²SCAN+rVV10": {"on_each_member's_sign": {"agree": 2, "disagree": 0}, "on_each_pair's_order": {"agree": 0, "disagree": 1}, "mean_difference": -0.32, "mean_absolute_difference_as_percent_of_the_mean_size": 68.8, "mean_absolute_difference_in_changes_between_members_as_percent_of_their_mean_size": 152.4}}}, {"quantity": "the largest rise on the whole way from the reactants to the products, any desorption included, in eV", "methods_and_checks": ["Plane-wave PAW DFT on slabs in VASP 6.6.1, with no zero-point terms. A learned potential proposed the structures, r²SCAN+rVV10 converged them, and any other method is a single point on those. This sort of step missed our check against measurements. Against 2 measured activation energies of water's and methanol's sticking on Si(001), with zero-point terms added, r²SCAN+rVV10 was off by 0.45 eV on average (123% of their mean size), and too low in each. On the same structures the error was 0.27 eV (74%) in HSE06-D3(BJ), 0.33 eV (92%) in rev-vdW-DF2, 0.15 eV (40%) in RPBE. An apparent activation energy of sticking is only a rough measure of the saddle's energy from the gas. No precursor was checked. These checks, and any counts of repeated searches, are from calculations in our DFT code, another code. On our DFT code's structures for 81 cases, VASP's barriers and energies differed from that code's by a mean 0.016 eV in r²SCAN+rVV10 (1.4% of their mean size), by 0.009 eV or less in HSE06-D3(BJ) and RPBE (under 1%), and by 0.031 eV in rev-vdW-DF2 (3%). In the 38 quickest of 64 cases that were repeated whole, r²SCAN+rVV10's values differed by a median 0.013 eV (1%). But three of those searches ended with another path or site, and had values up to fourfold, or 1.5 eV, apart. RPBE has no dispersion term, so can put a state that dispersion binds, as it does a large adsorbed molecule, far too high. The methods' agreement is therefore also counted without it."], "members": [{"member": "Ga", "note": "Its own record lists a doubt. Its saddle is very loose, or another motion's.", "r²SCAN+rVV10": 0.57, "HSE06-D3(BJ)": 0.52, "rev-vdW-DF2": 0.45, "RPBE": 0.29}, {"member": "In", "note": "Its own record lists a doubt. Its saddle is very loose, or another motion's.", "r²SCAN+rVV10": 0.36, "HSE06-D3(BJ)": 0.31, "rev-vdW-DF2": 0.29, "RPBE": 0.2}], "agreement": {"margin": 0.03, "all methods but RPBE": {"on_each_member's_sign": {"agree": 2, "disagree": 0}, "on_each_pair's_order": {"agree": 1, "disagree": 0}}, "all methods": {"on_each_member's_sign": {"agree": 2, "disagree": 0}, "on_each_pair's_order": {"agree": 1, "disagree": 0}}, "HSE06-D3(BJ) against r²SCAN+rVV10": {"on_each_member's_sign": {"agree": 2, "disagree": 0}, "on_each_pair's_order": {"agree": 1, "disagree": 0}, "mean_difference": -0.05, "mean_absolute_difference_as_percent_of_the_mean_size": 10.8, "mean_absolute_difference_in_changes_between_members_as_percent_of_their_mean_size": 0.0}, "rev-vdW-DF2 against r²SCAN+rVV10": {"on_each_member's_sign": {"agree": 2, "disagree": 0}, "on_each_pair's_order": {"agree": 1, "disagree": 0}, "mean_difference": -0.095, "mean_absolute_difference_as_percent_of_the_mean_size": 20.4, "mean_absolute_difference_in_changes_between_members_as_percent_of_their_mean_size": 23.8}, "RPBE against r²SCAN+rVV10": {"on_each_member's_sign": {"agree": 2, "disagree": 0}, "on_each_pair's_order": {"agree": 1, "disagree": 0}, "mean_difference": -0.22, "mean_absolute_difference_as_percent_of_the_mean_size": 47.3, "mean_absolute_difference_in_changes_between_members_as_percent_of_their_mean_size": 57.1}}}, {"quantity": "the saddle's energy from the gas, in eV", "methods_and_checks": ["Plane-wave PAW DFT on slabs in VASP 6.6.1, with no zero-point terms. A learned potential proposed the structures, r²SCAN+rVV10 converged them, and any other method is a single point on those. This sort of step missed our check against measurements. Against 2 measured activation energies of water's and methanol's sticking on Si(001), with zero-point terms added, r²SCAN+rVV10 was off by 0.45 eV on average (123% of their mean size), and too low in each. On the same structures the error was 0.27 eV (74%) in HSE06-D3(BJ), 0.33 eV (92%) in rev-vdW-DF2, 0.15 eV (40%) in RPBE. An apparent activation energy of sticking is only a rough measure of the saddle's energy from the gas. No precursor was checked. These checks, and any counts of repeated searches, are from calculations in our DFT code, another code. On our DFT code's structures for 81 cases, VASP's barriers and energies differed from that code's by a mean 0.016 eV in r²SCAN+rVV10 (1.4% of their mean size), by 0.009 eV or less in HSE06-D3(BJ) and RPBE (under 1%), and by 0.031 eV in rev-vdW-DF2 (3%). In the 38 quickest of 64 cases that were repeated whole, r²SCAN+rVV10's values differed by a median 0.013 eV (1%). But three of those searches ended with another path or site, and had values up to fourfold, or 1.5 eV, apart. RPBE has no dispersion term, so can put a state that dispersion binds, as it does a large adsorbed molecule, far too high. The methods' agreement is therefore also counted without it."], "members": [{"member": "Ga", "note": "Its own record lists a doubt. Its saddle is very loose, or another motion's.", "r²SCAN+rVV10": -1.0, "HSE06-D3(BJ)": -1.2, "rev-vdW-DF2": -0.78, "RPBE": 0.28}, {"member": "In", "note": "Its own record lists a doubt. Its saddle is very loose, or another motion's.", "r²SCAN+rVV10": -1.13, "HSE06-D3(BJ)": -1.31, "rev-vdW-DF2": -0.89, "RPBE": 0.2}], "agreement": {"margin": 0.03, "all methods but RPBE": {"on_each_member's_sign": {"agree": 2, "disagree": 0}, "on_each_pair's_order": {"agree": 1, "disagree": 0}}, "all methods": {"on_each_member's_sign": {"agree": 0, "disagree": 2}, "on_each_pair's_order": {"agree": 1, "disagree": 0}}, "HSE06-D3(BJ) against r²SCAN+rVV10": {"on_each_member's_sign": {"agree": 2, "disagree": 0}, "on_each_pair's_order": {"agree": 1, "disagree": 0}, "mean_difference": -0.19, "mean_absolute_difference_as_percent_of_the_mean_size": 17.8, "mean_absolute_difference_in_changes_between_members_as_percent_of_their_mean_size": 15.4}, "rev-vdW-DF2 against r²SCAN+rVV10": {"on_each_member's_sign": {"agree": 2, "disagree": 0}, "on_each_pair's_order": {"agree": 1, "disagree": 0}, "mean_difference": 0.23, "mean_absolute_difference_as_percent_of_the_mean_size": 21.6, "mean_absolute_difference_in_changes_between_members_as_percent_of_their_mean_size": 15.4}, "RPBE against r²SCAN+rVV10": {"on_each_member's_sign": {"agree": 0, "disagree": 2}, "on_each_pair's_order": {"agree": 1, "disagree": 0}, "mean_difference": 1.3, "mean_absolute_difference_as_percent_of_the_mean_size": 122.5, "mean_absolute_difference_in_changes_between_members_as_percent_of_their_mean_size": 38.5}}}, {"quantity": "the adsorption energy, in eV", "methods_and_checks": ["Plane-wave PAW DFT on slabs in VASP 6.6.1, with no zero-point terms. A learned potential proposed the structures, r²SCAN+rVV10 converged them, and any other method is a single point on those. This sort of step missed our check against measurements. Against 2 measured activation energies of water's and methanol's sticking on Si(001), with zero-point terms added, r²SCAN+rVV10 was off by 0.45 eV on average (123% of their mean size), and too low in each. On the same structures the error was 0.27 eV (74%) in HSE06-D3(BJ), 0.33 eV (92%) in rev-vdW-DF2, 0.15 eV (40%) in RPBE. An apparent activation energy of sticking is only a rough measure of the saddle's energy from the gas. No precursor was checked. These checks, and any counts of repeated searches, are from calculations in our DFT code, another code. On our DFT code's structures for 81 cases, VASP's barriers and energies differed from that code's by a mean 0.016 eV in r²SCAN+rVV10 (1.4% of their mean size), by 0.009 eV or less in HSE06-D3(BJ) and RPBE (under 1%), and by 0.031 eV in rev-vdW-DF2 (3%). In the 38 quickest of 64 cases that were repeated whole, r²SCAN+rVV10's values differed by a median 0.013 eV (1%). But three of those searches ended with another path or site, and had values up to fourfold, or 1.5 eV, apart. RPBE has no dispersion term, so can put a state that dispersion binds, as it does a large adsorbed molecule, far too high. The methods' agreement is therefore also counted without it."], "members": [{"member": "Ga", "note": "Its own record lists a doubt.", "r²SCAN+rVV10": -1.57, "HSE06-D3(BJ)": -1.71, "rev-vdW-DF2": -1.23, "RPBE": 0.19}, {"member": "In", "note": "Its own record lists a doubt.", "r²SCAN+rVV10": -1.49, "HSE06-D3(BJ)": -1.62, "rev-vdW-DF2": -1.18, "RPBE": 0.0}], "agreement": {"margin": 0.03, "all methods but RPBE": {"on_each_member's_sign": {"agree": 2, "disagree": 0}, "on_each_pair's_order": {"agree": 1, "disagree": 0}}, "all methods": {"on_each_member's_sign": {"agree": 0, "disagree": 1, "too_close_to_tell": 1}, "on_each_pair's_order": {"agree": 0, "disagree": 1}}, "HSE06-D3(BJ) against r²SCAN+rVV10": {"on_each_member's_sign": {"agree": 2, "disagree": 0}, "on_each_pair's_order": {"agree": 1, "disagree": 0}, "mean_difference": -0.135, "mean_absolute_difference_as_percent_of_the_mean_size": 8.8, "mean_absolute_difference_in_changes_between_members_as_percent_of_their_mean_size": 12.5}, "rev-vdW-DF2 against r²SCAN+rVV10": {"on_each_member's_sign": {"agree": 2, "disagree": 0}, "on_each_pair's_order": {"agree": 1, "disagree": 0}, "mean_difference": 0.325, "mean_absolute_difference_as_percent_of_the_mean_size": 21.2, "mean_absolute_difference_in_changes_between_members_as_percent_of_their_mean_size": 37.5}, "RPBE against r²SCAN+rVV10": {"on_each_member's_sign": {"agree": 0, "disagree": 1, "too_close_to_tell": 1}, "on_each_pair's_order": {"agree": 0, "disagree": 1}, "mean_difference": 1.62, "mean_absolute_difference_as_percent_of_the_mean_size": 106.2, "mean_absolute_difference_in_changes_between_members_as_percent_of_their_mean_size": 337.5}}}, {"quantity": "the reaction energy, in eV", "methods_and_checks": ["Plane-wave PAW DFT on slabs in VASP 6.6.1, with no zero-point terms. A learned potential proposed the structures, r²SCAN+rVV10 converged them, and any other method is a single point on those. This sort of step missed our check against measurements. Against 2 measured activation energies of water's and methanol's sticking on Si(001), with zero-point terms added, r²SCAN+rVV10 was off by 0.45 eV on average (123% of their mean size), and too low in each. On the same structures the error was 0.27 eV (74%) in HSE06-D3(BJ), 0.33 eV (92%) in rev-vdW-DF2, 0.15 eV (40%) in RPBE. An apparent activation energy of sticking is only a rough measure of the saddle's energy from the gas. No precursor was checked. These checks, and any counts of repeated searches, are from calculations in our DFT code, another code. On our DFT code's structures for 81 cases, VASP's barriers and energies differed from that code's by a mean 0.016 eV in r²SCAN+rVV10 (1.4% of their mean size), by 0.009 eV or less in HSE06-D3(BJ) and RPBE (under 1%), and by 0.031 eV in rev-vdW-DF2 (3%). In the 38 quickest of 64 cases that were repeated whole, r²SCAN+rVV10's values differed by a median 0.013 eV (1%). But three of those searches ended with another path or site, and had values up to fourfold, or 1.5 eV, apart. RPBE has no dispersion term, so can put a state that dispersion binds, as it does a large adsorbed molecule, far too high. The methods' agreement is therefore also counted without it."], "members": [{"member": "Ga", "note": "Its own record lists a doubt.", "r²SCAN+rVV10": -1.14, "HSE06-D3(BJ)": -1.31, "rev-vdW-DF2": -0.87, "RPBE": 0.29}, {"member": "In", "note": "Its own record lists a doubt. In RPBE another of its products lies lower.", "r²SCAN+rVV10": -1.33, "HSE06-D3(BJ)": -1.43, "rev-vdW-DF2": -1.04, "RPBE": 0.46}], "agreement": {"margin": 0.03, "all methods but RPBE": {"on_each_member's_sign": {"agree": 2, "disagree": 0}, "on_each_pair's_order": {"agree": 1, "disagree": 0}}, "all methods": {"on_each_member's_sign": {"agree": 0, "disagree": 2}, "on_each_pair's_order": {"agree": 0, "disagree": 1}}, "HSE06-D3(BJ) against r²SCAN+rVV10": {"on_each_member's_sign": {"agree": 2, "disagree": 0}, "on_each_pair's_order": {"agree": 1, "disagree": 0}, "mean_difference": -0.135, "mean_absolute_difference_as_percent_of_the_mean_size": 10.9, "mean_absolute_difference_in_changes_between_members_as_percent_of_their_mean_size": 36.8}, "rev-vdW-DF2 against r²SCAN+rVV10": {"on_each_member's_sign": {"agree": 2, "disagree": 0}, "on_each_pair's_order": {"agree": 1, "disagree": 0}, "mean_difference": 0.28, "mean_absolute_difference_as_percent_of_the_mean_size": 22.7, "mean_absolute_difference_in_changes_between_members_as_percent_of_their_mean_size": 10.5}, "RPBE against r²SCAN+rVV10": {"on_each_member's_sign": {"agree": 0, "disagree": 2}, "on_each_pair's_order": {"agree": 0, "disagree": 1}, "mean_difference": 1.61, "mean_absolute_difference_as_percent_of_the_mean_size": 130.4, "mean_absolute_difference_in_changes_between_members_as_percent_of_their_mean_size": 189.5}}}]}